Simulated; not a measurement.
{"formula": "Sn3Se4", "space_group": "C2/m", "property": "surface energy and work function", "of": {"face": "(0 0 1)", "terminations": ["Sn, with Se at 1.10 Å beneath it as cut", "Se, with Sn at 0.18 Å beneath it as cut"]}, "method": {"name": "r²SCAN+rVV10 on a slab", "program": "dft", "known_error": "In our r²SCAN tests, work functions were 0.2 eV too low on average and up to 0.7 (37 faces of 16 crystals), and five elements' mean surface energies within 21% of measurement; compounds' are untested."}, "notes": ["The surface stress is rough: in our test on one face of a metal, it went from 0.8 to 1.9 N/m with the mesh and the thickness.", "The cut breaks 13.0 Sn–Se (2.88 to 3.01 Å) bonds per nm², for the two new faces together.", "The slab's two sides differ, so its energy and stress are their means, and any pair of numbers is in the order of the terminations.", "The slab is bare and stoichiometric. A learned potential (PET-OMat) chose its cut and starting positions, from which r²SCAN+rVV10 relaxed it, with its middle held. A reconstruction may have been missed, and no other thickness was tried.", "The values leave out spin–orbit coupling."], "caution": "Some of these results are doubtful; see the notes after them.", "values": {"mean_surface_energy_J_per_m2": 0.31, "work_function_eV": [4.34, 5.2], "mean_tensile_surface_stress_averaged_over_directions_N_per_m": 0.4, "outer_atoms_move_out_from_slab_middle_A": [{"Sn": -0.02}, {"Se": -0.24}]}, "structure": {"cell": {"a": 15.447, "b": 3.996, "c": 6.934, "beta": 115.95}, "sites": [["Sn", "2a", 0, 0, 0], ["Sn", "4i", 0.2639, 0, 0.2762], ["Se", "4i", 0.125, 0, 0.4535], ["Se", "4i", 0.3735, 0, 0.0292]], "relaxed_in": "r²SCAN+rVV10", "starting_structure": "a calculated one from the Alexandria database", "slab": {"atoms": 21, "thickness_A": 18.7, "surface_cell": {"a": 4.0, "b": 7.98, "gamma": 75.5}}}, "ground_state": {"method": "r²SCAN+rVV10", "program": "dft", "energy_above_hull_meV_per_atom": 67, "magnetic_order": "none"}, "notes_on_the_results": {"notes": ["The atoms of so soft a crystal can stay where the learned potential left them, with forces under the limit, so the outer atoms' moves are unsure.", "Another cut of this face gives 0.36 J/m², as the mean of its two sides.", "The remaining notes are on the crystal's structure and ground state.", "Another structure of this formula, one from Alexandria in space group R-3m, lies 27 meV per atom below the crystal."]}, "run_times": {"this_property": ["The learned potential PET-OMat, first guess at the structure, which DFT may not use (7 atoms): 10 s on 4 vCPUs (AMD EPYC).", "The learned potential PET-OMat, screening and relaxations of candidate slabs, 3 runs (at most 112 atoms): from 33 s (1 face) to 3.1 min (16 faces) on 16 vCPUs, summing to 4.3 min.", "r²SCAN+rVV10 relaxation in a fixed cell, 5 runs (cell with vacuum): from 33 s (14 atoms, 60 k-points, 6 steps) to 2.5 min (42 atoms, 25 k-points, 6 steps) on 16 vCPUs (AMD EPYC), summing to 6.1 min.", "r²SCAN+rVV10 single point, 10 runs: from 21 s (7 atoms, 1,078 k-points) to 2.1 min (42 atoms, 49 k-points, cell with vacuum) on 16 vCPUs (AMD EPYC), summing to 8.0 min.", "Together these used 4.9 vCPU-hours.", "These runs were for 5 cuts of its faces together."]}}